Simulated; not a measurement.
{"reaction": "InMe3 + NH3 → InMe2(NH2) + CH4", "what": "Exchange of Me in trimethylindium (TMIn) with NH3, in the gas", "ligands": {"Me": "methyl", "NH2": "amido"}, "about": "Each species is calculated as one uncharged molecule in vacuum, in its lowest form found, whatever its form in a real solid, liquid or vapour. Molecules are chosen to fill series, and some have never been made.", "series": ["Exchange of Me in MMe3 with NH3, in the gas", "Exchange of X in InMe2X with NH3, in the gas", "Exchange of X in InX3 with NH3, in the gas", "Exchange of Me in InMe2Z with NH3, in the gas", "Exchange of Me in InMe3 with a co-reactant, in the gas"], "method": {"program": "The DFT code, in Gaussian basis sets, with all electrons and scalar relativity (X2C).", "structures": "Shapes, conformers and spins were searched with the learned potential OrbMol-v2. The lowest few of each spin were then relaxed in PBE0-D3(BJ), which also gave the harmonic vibrations. That used x2c-TZVPPall on C and H, and the energies' basis on other atoms.", "energies": "Single points on those structures, each with a search for lower electronic states, in x2c-TZVPPall (quadruple zeta from K on) with added diffuse functions, and with no counterpoise correction. Open shells are unrestricted, and so is a singlet where that lowers it. Each species has the spin that is lowest in ωB97M-V, which is the main method. ωB97M(2) is a double hybrid.", "CCSD(T)": "On restricted Hartree–Fock orbitals, in x2c-TZVPPall, plus MP2's change on going to x2c-QZVPPall with added diffuse functions. Hf to Hg instead have cc-pwCVTZ-PP and cc-pwCVQZ-PP, with core potentials. The valence is correlated, with any shells just under it, and the rest is frozen. It isn't extrapolated to a complete basis.", "thermal_terms": "An ideal gas at 1 bar, of rigid rotors with PBE0-D3(BJ)'s unscaled harmonic vibrations. The entropy of modes under about 100 cm⁻¹ is damped by Grimme's formula. Only one conformer counts, so entropies and free energies of floppy molecules are rough. All the methods share these terms, and the spin–orbit shift.", "charges_and_bond_orders": "Intrinsic charges and spin populations come from the DFT code's own form of intrinsic atomic orbitals, and bond orders are Wiberg–Mayer indices in similar orbitals.", "spin_orbit_coupling": "Its shift is that of self-consistent two-component PBE0, in a triple-zeta basis with spin–orbit core potentials on heavy atoms. A light degenerate radical has its first-order lowering instead, and a free F, Cl or Br atom has its hydride's shift plus that lowering (an atom's from the DFT code's built-in PBE atom)."}, "check_against_measurements": "This reaction counts as unchecked, as the check had too few cases like it. On 30 measured exchange enthalpies (nearly all the mean, per ligand, of replacing all of a centre's halides, methyls or hydrides with HF or water), ωB97M-V is off by a mean of 5 kJ/mol (11%), and passes the marks that were set beforehand.", "check_of_the_search": "Of 139 random reactions that were searched again, with 2.5 times the effort and other random starts, 0 of 263 species and 2 of 32 saddles came out over 4 kJ/mol lower. The largest fall in a barrier was 41 kJ/mol (13%). The reaction enthalpies moved by a mean of 0.1 kJ/mol (0.04%). That leaves out 1 whose repeat hadn't ended.", "products_less_reactants": {"enthalpy_at_298_K_kJ_per_mol": {"ωB97M-V": -45.1, "PBE0-D3(BJ)": -42.9, "r²SCAN-D4": -49.5, "ωB97M(2)": -48.2, "CCSD(T)": -47.0}, "agreement": "The 5 values agree on its sign. They span 7 kJ/mol, or 15% of ωB97M-V's.", "its_parts_kJ_per_mol": {"ωB97M-V electronic energy": -45.3, "spin–orbit shift": 0.2, "PBE0-D3(BJ) zero-point energy": 0.4, "heating to 298 K": -0.4}, "PBE0-D3(BJ)_entropy_at_298_K_J_per_mol_K": -5, "ωB97M-V_Gibbs_energy_at_1_bar_kJ_per_mol": {"298 K": -43, "500 K": -43, "700 K": -42}, "D3(BJ)_dispersion's_part_of_PBE0's_value_kJ_per_mol": 0.7}, "barrier": {"path": "One step, in the reactant's spin, in which one molecule of the co-reactant binds to the centre, and passes a hydrogen to the leaving ligand's donor atom. No other mechanism was searched, and one may be faster. Any complex of the two reactants isn't calculated here. Where a Lewis acid meets a base such as NH3 or H2O, the barrier from their complex can be higher by 100 kJ/mol or more.", "search": "It's the lowest found in 16 tries with the learned potential OrbMol-v2, refined in PBE0-D3(BJ). Only the potential's own saddle, which lies close by, was followed downhill to both sides.", "check_against_measurements": "This kind of step is unchecked, as the check had no such case. A check on 9 measured activation energies (of β-hydride elimination from alkyls of B, Al and Ga, and of the decay of SiH4, Si2H6 and GeH4) missed its marks, as only 5 gave a saddle in PBE0. With ωB97M-V added for such saddles, 9 of the same cases give one, and ωB97M-V is off by a mean of 10 kJ/mol (6.3%), and most on Si2H6, whose saddle lies under its products. Its changes between like molecules are 83% off, and too few are clear for a verdict.", "from_the_separate_reactants_to_the_saddle_without_tunnelling": {"enthalpy_at_298_K_kJ_per_mol": {"ωB97M-V": 70.2, "PBE0-D3(BJ)": 59.0, "r²SCAN-D4": 49.6, "ωB97M(2)": 70.9, "CCSD(T)": 71.4}, "agreement": "The 5 values agree on its sign. They span 22 kJ/mol, or 31% of ωB97M-V's.", "its_parts_kJ_per_mol": {"ωB97M-V electronic energy": 79.3, "spin–orbit shift": 0.3, "PBE0-D3(BJ) zero-point energy": -4.5, "heating to 298 K": -4.9}, "PBE0-D3(BJ)_entropy_at_298_K_J_per_mol_K": -149, "ωB97M-V_Gibbs_energy_at_1_bar_kJ_per_mol": {"298 K": 115, "500 K": 145, "700 K": 174}, "D3(BJ)_dispersion's_part_of_PBE0's_value_kJ_per_mol": -9.1}, "saddle_in_PBE0-D3(BJ)": {"imaginary_wavenumber_cm⁻¹": 1509, "breaking": [{"bond": "N–H", "length_Å": 1.328, "order": 0.41}, {"bond": "In–C", "length_Å": 2.485, "order": 0.3}], "forming": [{"bond": "C–H", "length_Å": 1.419, "order": 0.41}, {"bond": "In–N", "length_Å": 2.206, "order": 0.51}], "moving_hydrogen's_intrinsic_charge_e": 0.27, "centre's_intrinsic_charge_e": 1.06, "atoms_Å": "In 0.000 0.000 0.000; C -1.849 -0.728 0.813; H -1.672 -1.511 1.551; H -2.476 -1.139 0.021; H -2.386 0.090 1.294; C 0.808 1.715 1.608; H 0.147 2.300 2.252; H 1.768 2.230 1.518; H 1.027 0.797 2.176; C 1.768 -0.901 -0.820; H 2.158 -1.674 -0.156; H 1.548 -1.358 -1.786; H 2.536 -0.141 -0.960; N -0.296 2.007 -0.867; H 0.252 2.037 0.342; H 0.268 2.319 -1.646; H -1.227 2.391 -0.969"}}, "rates": {"method": "Transition-state theory for this one path, with no tunnelling or recrossing, for a free precursor molecule in 100 Pa of the co-reactant. It's capped where the step or its reverse would outrun the collisions of hard spheres 5 Å across. Where the two bind by over about 90 kJ/mol, most of the precursor can be held as their complex, and reacts more slowly than this. It's the forward rate alone, in the high-pressure limit, so a small molecule at a reactor's pressure can be far slower, and a surface far faster. The rates aren't checked against measurements, and an error of 10 kJ/mol changes one 8-fold at 300 °C. The methods share their entropies, whose error can be tenfold too, and isn't in the spread.", "200 °C": {"log10_of_the_rate_per_s": {"ωB97M-V": -5.5, "PBE0-D3(BJ)": -4.3, "r²SCAN-D4": -3.3, "ωB97M(2)": -5.6, "CCSD(T)": -5.7}, "spread_across_methods_in_powers_of_ten": 2.4, "in_ωB97M-V": {"set_by": "the saddle", "ΔH_kJ_per_mol": 71, "log10_of_the_prefactor_of_exp(−ΔH/RT)_per_s": 2.3}}, "300 °C": {"log10_of_the_rate_per_s": {"ωB97M-V": -4.1, "PBE0-D3(BJ)": -3.1, "r²SCAN-D4": -2.2, "ωB97M(2)": -4.1, "CCSD(T)": -4.2}, "spread_across_methods_in_powers_of_ten": 2.0, "in_ωB97M-V": {"set_by": "the saddle", "ΔH_kJ_per_mol": 72, "log10_of_the_prefactor_of_exp(−ΔH/RT)_per_s": 2.5}}, "400 °C": {"log10_of_the_rate_per_s": {"ωB97M-V": -3.0, "PBE0-D3(BJ)": -2.2, "r²SCAN-D4": -1.4, "ωB97M(2)": -3.1, "CCSD(T)": -3.1}, "spread_across_methods_in_powers_of_ten": 1.7, "in_ωB97M-V": {"set_by": "the saddle", "ΔH_kJ_per_mol": 73, "log10_of_the_prefactor_of_exp(−ΔH/RT)_per_s": 2.6}}}, "species": [{"species": "InMe3", "name": "trimethylindium (TMIn)", "formula": "C3H9In", "spin": "singlet", "starts_relaxed": {"by the learned potential": 16, "by DFT, until clearly higher": 1}, "in_PBE0-D3(BJ)": {"bonds_to_the_centre": [{"ligand": "Me", "count": 3, "distances_Å": {"In–C": 2.163}, "bond_order": 0.84, "relaxed_force_constant_N_per_m": 185, "ligand's_intrinsic_charge_e": -0.34}], "angles_degrees": {"C–In–C": [119, 120, 121]}, "centre's_charge_e": {"intrinsic": 1.01, "Bader": 1.24}, "dipole_moment_D": 0.01, "highest_filled_level_eV": -7.01, "orbital_gap_eV": 6.14, "zero_point_energy_kJ_per_mol": 276.3, "entropy_at_298_K_J_per_mol_K": 379, "strongest_harmonic_infrared_bands_[cm⁻¹,km/mol]": [[504, 98], [710, 58], [732, 129], [3048, 50], [3151, 37]], "atoms_Å": "In 0.000 0.000 0.000; C -2.082 -0.588 -0.001; H -2.201 -1.500 0.588; H -2.418 -0.807 -1.016; H -2.722 0.183 0.427; C 0.680 1.683 1.179; H -0.148 2.204 1.658; H 1.224 2.389 0.549; H 1.369 1.337 1.953; C 1.444 -1.121 -1.160; H 2.089 -1.691 -0.488; H 0.962 -1.818 -1.846; H 2.083 -0.446 -1.732"}}, {"species": "NH3", "name": "ammonia", "formula": "H3N", "smiles": "N", "spin": "singlet"}, {"species": "InMe2(NH2)", "name": "amidodimethylindium", "formula": "C2H8InN", "spin": "singlet", "starts_relaxed": {"by the learned potential": 24, "by DFT, until clearly higher": 1}, "in_PBE0-D3(BJ)": {"bonds_to_the_centre": [{"ligand": "Me", "count": 2, "distances_Å": {"In–C": 2.149}, "bond_order": 0.86, "relaxed_force_constant_N_per_m": 194, "ligand's_intrinsic_charge_e": -0.32}, {"ligand": "NH2", "count": 1, "distances_Å": {"In–N": 2.024}, "bond_order": 0.97, "relaxed_force_constant_N_per_m": 280, "ligand's_intrinsic_charge_e": -0.4}], "angles_degrees": {"C–In–C": [133], "C–In–N": [114]}, "centre's_charge_e": {"intrinsic": 1.03, "Bader": 1.35}, "dipole_moment_D": 0.43, "highest_filled_level_eV": -6.58, "orbital_gap_eV": 6.01, "zero_point_energy_kJ_per_mol": 249.8, "entropy_at_298_K_J_per_mol_K": 380, "strongest_harmonic_infrared_bands_[cm⁻¹,km/mol]": [[166, 47], [526, 40], [592, 93], [725, 54], [739, 47]], "atoms_Å": "In 0.000 0.000 0.000; C -0.190 -1.959 -0.862; H -1.208 -2.338 -0.782; H 0.094 -1.927 -1.915; H 0.481 -2.651 -0.351; C -1.341 1.213 1.161; H -1.426 2.202 0.711; H -0.945 1.332 2.171; H -2.332 0.767 1.225; N 1.791 0.876 -0.352; H 2.546 0.448 -0.861; H 2.064 1.782 -0.010"}}, {"species": "CH4", "name": "methane", "formula": "CH4", "smiles": "C", "spin": "singlet"}], "run_times": ["search over shapes, conformers and spins, with the learned potential OrbMol-v2, 4 runs (4 to 13 atoms): 11 to 80 s each on 4 vCPUs (AMD EPYC).", "PBE0-D3(BJ) relaxations and vibrations, in the DFT code, 4 runs (4 to 13 atoms): 7 to 58 s each on 4 vCPUs (AMD EPYC).", "single points in four functionals, with PBE0's charges and bond orders, in the DFT code, 4 runs (4 to 13 atoms): 14 to 92 s each on 4 vCPUs (AMD EPYC).", "PBE0 single points without and with spin–orbit coupling, in the DFT code, 5 runs (4 to 17 atoms): 3 to 8 s each on 4 vCPUs (AMD EPYC).", "CCSD(T) in a triple-zeta basis, and MP2 in a quadruple-zeta one, in the DFT code, 3 runs (12 to 17 atoms): 18 to 68 s each on 16 vCPUs (AMD EPYC).", "CCSD(T) in a triple-zeta basis, and MP2 in a quadruple-zeta one, in the DFT code, 2 runs (4 to 5 atoms): 3 to 5 s each on 4 vCPUs (AMD EPYC).", "search for the saddle point, with the learned potential OrbMol-v2 (17 atoms): 127 s on 4 vCPUs (Intel Xeon).", "PBE0-D3(BJ) saddle search and vibrations, in the DFT code (17 atoms): 41 s on 8 vCPUs (AMD EPYC).", "single points in four functionals, with PBE0's charges and bond orders, in the DFT code (17 atoms): 54 s on 8 vCPUs (AMD EPYC)."]}